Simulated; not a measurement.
{"formula": "Sc5Ag4Ga", "space_group": "P4/mmm", "property": "Bader charges", "method": {"name": "r²SCAN, with Bader's analysis of the density", "program": "our DFT code", "known_error": "In our tests on over 100 crystals, our DFT code's and VASP's mean charges of an element differed by 0.01 e in the median, and by about 0.3 e at most, in perchlorates, where our DFT code's match a calculation with all the electrons."}, "notes": ["Sites are numbered by element in the order of the structure's list, and are given only where an element's atoms differ by 0.05 e or more.", "A Bader charge is not an oxidation state: in a salt it's usually smaller, and in an alloy it also counts how the atoms share the space.", "Our own script averages the atoms' charges, and gives any maximum of the density on a bond between two like atoms of a non-metal or metalloid to those atoms.", "Electrons between the atoms, as in an electride, count as an atom's unless the density has a maximum there."], "values": {"mean_charges_e": {"Sc": 1.52, "Ag": -1.53, "Ga": -1.49}, "charges_of_unlike_sites_e": {"Sc1": 1.55, "Sc2": 1.55, "Sc3": 1.48}, "mean_basin_volumes_Å3": {"Sc": 12.1, "Ag": 27.5, "Ga": 26.2}}, "structure": {"cell": {"a": 3.396, "c": 17.066}, "sites": [["Sc", "1a", 0, 0, 0], ["Sc", "2g", 0, 0, 0.2018], ["Sc", "2g", 0, 0, 0.4035], ["Ag", "2h", 0.5, 0.5, 0.0997], ["Ag", "2h", 0.5, 0.5, 0.3041], ["Ga", "1d", 0.5, 0.5, 0.5]], "relaxed_in": "r²SCAN", "starting_structure": "a calculated one from the Alexandria database"}, "ground_state": {"method": "r²SCAN", "program": "our DFT code", "energy_above_hull_meV_per_atom": 14, "magnetic_order": "none"}, "run_times": {"this_property": ["Our DFT code, r²SCAN single point with Bader charges (10 atoms, 400 k-points): 32 s on 4 vCPUs (AMD EPYC)."]}}